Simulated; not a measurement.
{"formula": "Ca2PdSn8", "space_group": "P4/mmm", "property": "optical response and colour of a metal", "method": {"name": "r²SCAN", "program": "dft", "known_error": "In our tests on 21 metals, its reflectance near 633 nm missed the measured one by 4 percentage points in the median, but by 19 to 28 in copper, TiN and AuAl₂, and in an earlier test by 38 in VN."}, "notes": ["The spectrum is that of independent particles, without local fields or spin–orbit coupling. The free electrons' damping isn't calculated, but taken as 0.1 eV. The transitions between bands are smeared by 0.1 eV, and their lifetimes, which would smooth peaks and dips, are left out.", "A reflectance is a flat surface's at normal incidence, and the colour is that of its mirror reflection in daylight. They and ε are means over polarisations. The film is free-standing and has that mean ε, and the sunlight is AM1.5G. The sphere is far smaller than the wavelength, and a value for a range is a mean over photon energy.", "The lowest plasmon is taken as the first energy at which ε₁ rises through zero with an ε₂ under 2, or under 5 if that zero is sharp. The strongest peak of energy loss can lie far higher. Over 8 eV ε₁ often grazes zero, so the plasmon can be many eV wide, and another zero could have counted. Its energy hasn't been tested against measurement.", "The remaining notes are on the crystal's structure and ground state.", "r²SCAN puts grey tin, the reference for Sn, about 0.1 eV per atom too far below white tin, the metal (against the real difference in Mehl et al., arXiv:2010.07168). So a metal's formation energy can be about 0.1 eV too high for each Sn atom, as our fit to measured intermetallics also finds, with a wide scatter. That changes its energy above the hull only where elemental Sn is a competing phase."], "structure": {"cell": {"a": 4.757, "c": 12.482}, "sites": [["Ca", "2g", 0, 0, 0.3123], ["Pd", "1a", 0, 0, 0], ["Sn", "2e", 0, 0.5, 0.5], ["Sn", "2h", 0.5, 0.5, 0.3093], ["Sn", "4i", 0, 0.5, 0.124]], "relaxed_in": "r²SCAN", "starting_structure": "a calculated one from the Alexandria database"}, "values": {"unscreened_plasma_energy_of_free_electrons_eV": 4.46, "least_unscreened_plasma_energy_over_polarisations_eV": 4.37, "polarisation_of_plasmon_and_onset": "none, as they are those of the mean ε", "lowest_plasmon_eV": 13.29, "interband_onset_eV": null, "reflectance_percent": {"450 nm": 72, "550 nm": 78, "633 nm": 78, "650 nm": 78}, "permittivity_at_633_nm": {"ε1": -24, "ε2": 23}, "interband_ε2": {"0.5 eV": 161, "0.75 eV": 119, "1 eV": 83, "1.25 eV": 62, "1.5 eV": 38, "2 eV": 22, "3 eV": 10, "5 eV": 5.2}, "plasmonic_quality_−ε1/ε2_at_633_nm": 1.1, "colour_CIELAB": {"L*": 90, "a*": -1, "b*": 4, "C*": 4}, "sunlight_absorbed_by_an_opaque_piece_percent": 22, "daylight_through_a_10_nm_film_percent": 18, "width_of_hyperbolic_range_eV": 0.0, "absorption_of_a_small_sphere_in_water_um2_per_um3": {"400 to 700 nm": 11, "700 to 1350 nm": 2.0}, "mean_interband_ε2_from_800_to_2500_nm": 88}, "ground_state": {"method": "r²SCAN", "program": "dft", "energy_above_hull_meV_per_atom": 87, "magnetic_order": "none"}, "notes_on_the_results": {"notes": ["The free electrons' plasma energy is 4.46 eV (4.4 across c and 4.6 along c). With the transitions between bands, the lowest plasmon lies at 13.29 eV, where the mean ε₁ rises through zero and ε₂, with the free electrons' part, is 0.32.", "The mean ε₂ of the transitions between bands is already over 1 at 0.3 eV, the lowest energy that is looked at, so no onset is given. A clear window, in which it stays under 1 just above the plasmon, is looked for only where the plasmon lies under 5 eV.", "At 633 nm, depending on the polarisation, it reflects 76% across c and 81% along c, a contrast of 5 points.", "The absorption of a small sphere of it in water has no strong, clear peak between 0.5 and 5 eV, but rises to 98 μm² per μm³ by 5 eV. The sphere's plasmon needs ε₁ near −3.5 and a small ε₂.", "From 0.59 eV to 0.86 eV, ε₁ is negative for one polarisation and positive for another. But to count as hyperbolic it has to be larger in size than ε₂ in both, and no such range is 0.05 eV wide. Within that stretch it comes nearest at 0.68 eV, where ε is −64 + 153i across c and 9.3 + 111i along c."]}, "run_times": {"this_property": ["r²SCAN single point with independent-particle optics (11 atoms, 256 k-points, 128-point k-mesh for the optics, 169 bands, k·p interpolation between the k-points): 2.5 min on 4 vCPUs (AMD EPYC)."]}}